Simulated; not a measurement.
{"formula": "Ba3Mg2Cu2P4", "space_group": "P-3m1", "property": "infrared spectrum", "method": {"name": "r²SCAN, from the harmonic vibrations at Γ and the Born charges", "program": "dft", "known_error": "In our tests of r²SCAN on 200 measured infrared and Raman lines of 41 crystals, half of the frequencies were within 1.6% and nine in ten within 7%, soft ones worst, but no intensity was compared with a measurement."}, "notes": ["By symmetry, the optical modes are 5A1g + 5Eg, seen in Raman spectra alone; and 5A2u + 5Eu, seen in infrared spectra alone.", "Only a few kinds of bond are examined in naming a mode's motion, so it may also stretch others.", "The lines are at their harmonic, transverse frequencies. Stability away from Γ wasn't calculated. Intensities are areas, averaged over directions and for a mole of the formula as it's written. A relative one has the largest as 100, and is null where symmetry forbids the line. Brackets give the direction of the field that is absorbed. Only the main shares of the kinetic energy are given."], "caution": "Some of these results are doubtful; see the notes after them.", "structure": {"cell": {"a": 4.276, "c": 16.753}, "sites": [["Ba", "1a", 0, 0, 0], ["Ba", "2c", 0, 0, 0.2706], ["Mg", "2d", "1/3", "2/3", 0.4442], ["Cu", "2d", "1/3", "2/3", 0.8645], ["P", "2d", "1/3", "2/3", 0.1353], ["P", "2d", "1/3", "2/3", 0.6018]], "relaxed_in": "r²SCAN", "starting_structure": "a calculated one, made by putting other elements into a structure from the Materials Project or the Crystallography Open Database and relaxing it with the learned potential PET-OMat"}, "values": {"infrared_active_lines": 10, "strongest_line_cm-1": null}, "ground_state": {"method": "r²SCAN", "program": "dft", "energy_above_hull_meV_per_atom": 8, "magnetic_order": "none"}, "notes_on_the_results": {"notes": ["In r²SCAN the gap is only 0.28 eV, under the 0.3 eV that we ask of an infrared spectrum. So the spectrum's numbers are only as calculated, and none but the number of lines counts as a value.", "The second strongest line, at 199 cm⁻¹, is 99% as strong as the strongest, so a small error could make them change places.", "The Born charges, as means over directions and each element's atoms, are 2.78 for Ba, 1.71 for Mg, 0.35 for Cu and −3.12 for P. A line's dipole needn't follow from the mean Born charges, since their principal values run from −0.64 to 0.85 for Cu.", "The remaining notes are on the crystal's structure and ground state.", "In r²SCAN, a gap as narrow as this crystal's is often half the real one, or less."]}, "run_times": {"this_property": ["r²SCAN DFPT Γ-point phonons, permittivity and Born charges with their ground state (11 atoms, 144 k-points, 768-point k-mesh for the density and further k-points of its own for the field's response): 93 s on 16 vCPUs (AMD EPYC)."]}}